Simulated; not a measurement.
{"film": "amorphous In–Ga–Zn oxide (In:Ga:Zn = 1:1:2)", "defect": "an oxygen vacancy", "method": "Plane-wave PAW DFT in VASP 6.6.1, with the potentials In_d, Ga_d_GW, Zn, O and H, at 450 eV, in a periodic amorphous cell of about 72 metal atoms, made self-consistent at the one k-point (¼, ¼, ¼). Each run begins with a rough one in PBEsol, which in a charged cell gives a BRMIX warning, as it starts from neutral atoms. Every run is a single point at a structure that r²SCAN relaxed in our DFT code, in a cell that a learned potential had quenched. A defect's structure is a minimum from a search about one site. It needn't be the lowest there, nor its charge the stable one. The cell has one defect for about 100 O, and a uniform background cancels any charge. Its O are matched to the perfect film's by the least movement, which also names any vacant site, and a distance from the defect is from the nearest of that site and its H. The O K edge is the absorption of X-rays by one O's 1s electron, in the dipole approximation, as the mean of three polarisations. The cell is made self-consistent, without spin, with a whole 1s electron or half of one taken from that O and from the cell, in the meta-GGA r²SCAN or LAK. With that density held, the empty levels are found at four special k-points. A line's energy is its level, plus the cost in total energy of the whole hole in the same functional, plus one constant for each method, which puts crystalline ZnO's highest peak at 537.6 eV, the median of seven published spectra, which span 1.1 eV. Lines are Gaussians, 1 eV wide at half height, and there are no vibrations or excitations of a second electron. Everything is for 528 to 548 eV. The edge is where the cross-section first reaches 0.25 Mb, the mean energy is weighted by it, and a peak is a maximum that stands out by 3% of the highest. An initial-state shift is the depth of r²SCAN's 1s level with no hole, less the mean in the perfect cell. For that, the levels of the half of the atoms that lie furthest from the defect are aligned with the perfect cell's. The O is the hydroxyl's, or at a vacancy the one within 4 Å whose level the vacancy changes most, up or down. It's compared with the O at the same site of the perfect film. A film's spectrum would be the mean over all its O. The initial-state shifts aren't corrected for the charged defect's periodic images or background. In, Ga and Zn count as bonded to O within 2.65, 2.35 and 2.5 Å, and to H within 2.45, 2.2 and 2.25, and H to O within 1.3.", "film's_making": "The film is modelled by 8 cubic, periodic and stoichiometric cells of 162 atoms, with no surface and no hydrogen of their own. A learned potential cooled each from a melt, at 30 K/ps from 1,900 to 700 K, at no pressure. Most compositions were cooled more slowly, but those like this one then tend to crystallise. r²SCAN relaxed the cells to zero pressure, though a cube keeps a shear stress of about 1 GPa, and aged them: it put a vacancy (neutral, and +2) or a proton at each O, or a hydride beside each metal atom, relaxed, undid that and relaxed again, and kept any form that was over 0.04 eV lower with no O–O or metal–metal bond. A wider search can still find lower ones. A sputtered or ALD film isn't made so, and its structure may differ.", "known_errors": "At three sites in r²SCAN with a whole hole, a 3×3×3 mesh in place of the four k-points changed the cross-section by 1% on average, and moved the edge and peaks by at most 0.1 eV, though a faint peak can come or go. No larger cell was tried, and no second code has repeated a spectrum.", "lab_check": "Six measured peaks of crystalline β-Ga₂O₃, In₂O₃ and Mg(OH)₂ were compared with our nearest ones. On the scale that we had fixed beforehand, from the highest peaks of ZnO and MgO, r²SCAN's with a whole hole were 1.0 eV off on average, or 30% of the peaks' spacing, which misses our bar of 15%. That matched different peaks of MgO, so after seeing the spectra we set the scale here on ZnO alone. On it the miss is 0.5 eV (15%) with a whole hole in either functional, which is no fresh test. Half a hole does as well on the oxides, but gives no separate first peak in the hydroxide. The heights weren't checked, and we found no measured spectrum of a film like these or of a defect.", "series": "O K edges: oxygen vacancies in amorphous In–Ga–Zn oxide (In:Ga:Zn = 1:1:2)", "cell": {"name": "cell 2, site 126", "atoms_with_no_defect": "In18 Ga18 Zn36 O90", "side_Å": 12.79, "film's_density_g/cm³": 5.67}, "charge": "+2", "metals_about_the_vacant_site_in_the_perfect_film": "In3Zn", "atoms_within_4_Å_of_the_defect_or_described_below,_by_their_numbers_in_this_cell,_xyz_in_Å": "the vacant site: 0.00 0.00 0.00; O 137: -0.15 -0.23 1.94; In 3: 0.75 -1.11 -1.61; O 119: -1.25 -1.48 -0.91; In 2: -2.03 -0.50 0.80; Zn 58: 1.59 -0.83 1.66; O 94: -1.96 1.75 -0.06; O 96: -0.53 0.33 -2.67; In 17: -0.75 2.17 -1.63; O 122: 2.31 0.21 -1.69; O 131: 0.87 -3.20 -0.87; Zn 64: -1.88 -1.08 -2.75; O 144: 1.27 2.97 -1.40; O 77: 3.30 -0.55 1.15; O 80: -1.82 -2.64 1.60; O 102: 1.50 -2.82 1.95; In 15: -1.14 1.06 3.50; In 4: -1.39 -3.56 -0.40; O 132: -3.03 0.39 2.46; In 1: -0.23 -2.29 3.21; Zn 41: -1.70 3.35 1.24", "about_this_form": ["The film doesn't go back once this defect is undone, so its changes include a lasting rearrangement."], "O": "atom 102", "is": "the most changed O within 4 Å", "neighbours_(and_how_many_O_each_metal_has)": "Ga at 1.84 Å (4 O), Zn at 2.01 Å (3 O), Zn at 2.10 Å (4 O), In at 2.21 Å (6 O)", "from_the_defect_Å": 3.74, "in_the_perfect_film": "Ga at 1.87 Å (4 O), Zn at 1.99 Å (3 O), Zn at 2.14 Å (4 O), In at 2.17 Å (6 O)", "moved_from_there_Å": 0.24, "initial-state_shift_in_r²SCAN_eV": -0.03, "of_which_the_change_from_the_perfect_film_eV": -0.65, "absorption_in_the_perfect_film": {"cross-section_in_Mb_at_every_0.5_eV_from_528_eV": {"r²SCAN, whole hole": "0.00 0.00 0.00 0.00 0.00 0.00 0.00 0.02 0.08 0.23 0.52 0.88 1.12 1.11 0.90 0.79 0.87 0.97 1.06 1.05 0.97 0.83 0.71 0.67 0.63 0.54 0.46 0.40 0.34 0.31 0.29 0.29 0.29 0.30 0.30 0.28 0.27 0.27 0.27 0.25 0.25", "r²SCAN, half a hole": "0.00 0.00 0.00 0.00 0.00 0.00 0.02 0.06 0.14 0.27 0.46 0.73 0.97 1.03 0.91 0.84 0.89 1.05 1.17 1.25 1.23 1.10 1.02 1.00 0.89 0.75 0.64 0.54 0.45 0.40 0.39 0.39 0.39 0.39 0.34 0.32 0.32 0.31 0.29 0.28 0.29", "LAK, whole hole": "0.00 0.00 0.00 0.00 0.00 0.00 0.01 0.03 0.10 0.28 0.58 0.91 1.08 0.97 0.79 0.79 0.91 1.02 1.08 1.02 0.92 0.78 0.64 0.62 0.58 0.51 0.44 0.38 0.33 0.30 0.29 0.29 0.30 0.30 0.30 0.27 0.26 0.27 0.26 0.25 0.26"}, "peaks_in_eV_(and_Mb)": {"r²SCAN, whole hole": "534.2 (1.15), 537.1 (1.07)", "r²SCAN, half a hole": "534.4 (1.04), 537.7 (1.26)", "LAK, whole hole": "534.0 (1.08), 536.9 (1.08)"}, "edge_eV": {"r²SCAN, whole hole": 532.54, "r²SCAN, half a hole": 532.44, "LAK, whole hole": 532.45}, "mean_energy_eV": {"r²SCAN, whole hole": 538.3, "r²SCAN, half a hole": 538.65, "LAK, whole hole": 538.26}}, "absorption_with_the_defect": {"cross-section_in_Mb_at_every_0.5_eV_from_528_eV": {"r²SCAN, whole hole": "0.00 0.00 0.00 0.00 0.00 0.01 0.03 0.08 0.17 0.33 0.52 0.72 0.86 0.95 0.97 1.01 1.00 0.95 0.91 0.82 0.79 0.86 0.84 0.76 0.65 0.53 0.47 0.40 0.33 0.33 0.37 0.38 0.35 0.31 0.31 0.33 0.33 0.33 0.31 0.29 0.30", "r²SCAN, half a hole": "0.00 0.00 0.00 0.00 0.01 0.03 0.06 0.13 0.21 0.31 0.44 0.58 0.75 0.86 0.97 1.05 1.02 1.05 1.01 0.93 1.00 1.13 1.16 1.08 0.89 0.75 0.65 0.50 0.44 0.48 0.50 0.46 0.41 0.38 0.40 0.40 0.39 0.36 0.34 0.35 0.35", "LAK, whole hole": "0.00 0.00 0.00 0.00 0.00 0.01 0.03 0.09 0.19 0.34 0.51 0.69 0.84 0.95 0.98 1.01 0.98 0.91 0.86 0.80 0.78 0.84 0.79 0.71 0.60 0.49 0.44 0.39 0.32 0.33 0.37 0.38 0.35 0.30 0.30 0.33 0.33 0.33 0.31 0.29 0.30"}, "peaks_in_eV_(and_Mb)": {"r²SCAN, whole hole": "535.7 (1.02), 538.7 (0.87), 543.3 (0.38), 545.8 (0.33)", "r²SCAN, half a hole": "536.6 (1.05), 538.9 (1.16), 542.9 (0.50)", "LAK, whole hole": "535.6 (1.01), 538.5 (0.84), 543.3 (0.38), 546.3 (0.33)"}, "edge_eV": {"r²SCAN, whole hole": 532.28, "r²SCAN, half a hole": 532.2, "LAK, whole hole": 532.21}, "mean_energy_eV": {"r²SCAN, whole hole": 538.51, "r²SCAN, half a hole": 538.88, "LAK, whole hole": 538.49}}, "change_from_the_perfect_film_eV": {"edge": {"r²SCAN, whole hole": -0.26, "r²SCAN, half a hole": -0.24, "LAK, whole hole": -0.24}, "mean energy": {"r²SCAN, whole hole": 0.21, "r²SCAN, half a hole": 0.22, "LAK, whole hole": 0.23}}, "run_times": ["r²SCAN ground state, with core levels and field gradients, in VASP, 2 runs (161 to 162 atoms): 608 to 656 s each on 16 vCPUs (AMD EPYC, Intel Xeon).", "r²SCAN single point with a core hole, and its absorption at that density, in VASP, 2 runs (161 to 162 atoms): 2,126 to 2,304 s each on 16 vCPUs (AMD EPYC).", "r²SCAN single point with half a core hole, and its absorption at that density, in VASP, 2 runs (161 to 162 atoms): 1,452 to 1,829 s each on 16 vCPUs (Intel Xeon).", "LAK single point with a core hole, and its absorption at that density, in VASP, 2 runs (161 to 162 atoms): 2,312 to 2,600 s each on 16 vCPUs (AMD EPYC).", "LAK ground state, with core levels and field gradients, in VASP, 2 runs (161 to 162 atoms): 608 to 967 s each on 16 vCPUs (AMD EPYC)."]}